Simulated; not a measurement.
{"formula": "GaP", "space_group": "F-43m", "property": "the phonon spectrum, its stability, and the vibrational entropy and zero-point energy", "method": {"name": "harmonic phonons, starting from the crystal as relaxed in r²SCAN", "program": "dft", "settings": {"functional": "PBEsol"}, "run_in": "PBEsol", "as_run": ["The crystal was first relaxed again in that method, from 20.25 to 20.11 Å³ per atom.", "The LO–TO splitting is from Born charges and ε∞ found by perturbation theory with PBEsol."], "by_quantity": ["standard entropy: PBEsol, harmonic, at 298 K, on the crystal relaxed again in that", "heat capacity: PBEsol, harmonic, at constant volume, at 298 K, on the crystal relaxed again in that", "highest phonon at Γ without LO–TO splitting: PBEsol, harmonic, on the crystal relaxed again in that"], "in_general": "Force constants come from frozen waves, after relaxing the crystal again if the functional is another, and the LO–TO splitting from Born charges. Anharmonicity is left out, so a structure that heat keeps stable can have imaginary modes. Soft modes depend strongly on the cell, and therefore on the functional. Nine in ten simple crystals' entropies lie within 6% of measured ones (76 tests; CRC Handbook; Robie and Hemingway, 1995). The DFT code gives the forces and Born charges. Our own scripts find the force constants and frequencies at the calculated wavevectors. phonopy interpolates between them, and the scripts sum over its modes."}, "notes": ["Harmonic phonons with PBEsol, by frozen waves at 19 distinct wavevectors, interpolated by phonopy from a superlattice that is at least 21 Å across. The crystal was first relaxed again in that method, from 20.25 to 20.11 Å³ per atom. The LO–TO splitting is from Born charges and ε∞ found by perturbation theory with PBEsol.", "Dispersion: every mode's frequency in cm⁻¹ along three lines from Γ, in the reciprocal axes of the conventional cell, up to the wave that doubles the primitive cell. A point with * is interpolated. At ζ = 0 the modes have the field of a long wave along that line."], "values": {"has_no_imaginary_phonon_by_PBEsol": true, "lowest_optical_phonon_at_Γ_(negative_if_imaginary)_by_PBEsol_in_cm⁻¹": 357, "highest_phonon_at_Γ_without_the_LO_shift_by_PBEsol_in_cm⁻¹": 357, "lowest_phonon_among_the_waves_that_double_the_cell_(negative_if_imaginary)_by_PBEsol_in_cm⁻¹": 78, "most_imaginary_phonon_(negative_or_0_if_there_is_none)_by_PBEsol_in_cm⁻¹": 0, "top_of_the_phonon_spectrum_by_PBEsol_in_cm⁻¹": 389, "mean_phonon_frequency_by_PBEsol_in_cm⁻¹": 246, "ratio_of_the_lowest_phonon_gap's_upper_edge_to_its_lower_(1_if_there_is_no_gap)_by_PBEsol": 1.3, "zero-point_energy_by_PBEsol_in_meV_per_atom": 45.7, "vibrational_entropy_at_298_K_by_PBEsol_in_J/(K·mol_of_atoms)": 26.3, "harmonic_heat_capacity_at_298_K_by_PBEsol_in_J/(K·mol_of_atoms)": 21.8}, "structure": {"cell": {"a": 5.451}, "sites": [["Ga", "4a", 0, 0, 0], ["P", "4c", 0.25, 0.25, 0.25]], "relaxed_in": "r²SCAN", "starting_structure": "a measured one from the Crystallography Open Database"}, "notes_on_the_results": {"notes": ["Structure in PBEsol: {\"group\": \"F-43m\", \"cell\": {\"a\": 5.439}, \"sites\": [[\"Ga\", \"4a\", 0, 0, 0], [\"P\", \"4c\", 0.25, 0.25, 0.25]]} Neighbours: Ga has 4 P at 2.36 Å [GaP₄ tetrahedron]. P has 4 Ga at 2.36 Å. The shortest Ga–Ga distance is 3.85 Å.", "Stability: no mode is imaginary at the wavevectors that were calculated, and the interpolation finds none between them, though it can miss a weak instability to a uniform strain.", "At Γ the optical modes are at 357 (×3) cm⁻¹. That is without the field of a longitudinal wave, with which the highest is 389 cm⁻¹. No mode elsewhere is higher.", "On the zone's boundary, where a wave doubles the cell, the lowest mode at each point is 78 cm⁻¹ at L and 99 cm⁻¹ at X. The softest has 74% of its kinetic energy on Ga and 26% on P, and moves the atoms mostly across the wavevector. Ga moves furthest.", "Branches, with each element's share of their kinetic energy: 3 from 0 to 247 cm⁻¹ (82% Ga, 18% P); 3 from 322 to 389 cm⁻¹ (82% P, 18% Ga). The gap between them is 75 cm⁻¹ wide, and the frequency of its upper edge is 1.30 times that of its lower edge.", "The mean frequency is 246 cm⁻¹. By element it is 177 for Ga and 314 for P. At 298 K the root-mean-square displacement along one axis is 0.086 Å for Ga and 0.081 Å for P.", "The zero-point energy is 45.7 meV per atom, and the vibrational free energy, with it, is 7 meV per atom at 298 K, −103 at 600 K and −307 at 1000 K. At 298 K the entropy is 26.3 and the heat capacity at constant volume 21.8 J/(K·mol of atoms), which is 87% of 3R. These leave out anharmonicity and thermal expansion.", "Along (ζ, 0, 0), ζ = 0: 0 (×3), 357 (×2), 389; ζ = 1/4: 56 (×2), 86, 355 (×2), 388; ζ = 1/2: 87 (×2), 163, 353 (×2), 380; ζ = 3/4: 98 (×2), 222, 354 (×2), 368; ζ = 1: 99 (×2), 247, 355 (×2), 359.", "Along (ζ, ζ, 0), ζ = 0: as above; ζ = 1/4: 59, 79, 121, 353, 354, 385; ζ = 1/2: 92, 127, 189, 339, 351, 384; ζ = 3/4: 101, 135, 223, 331, 353, 382; ζ = 1: 99 (×2), 247, 355 (×2), 359.", "Along (ζ, ζ, ζ), ζ = 0: as above; ζ = 1/8*: 41 (×2), 85, 356 (×2), 387; ζ = 1/4: 65 (×2), 158, 355 (×2), 379; ζ = 3/8*: 76 (×2), 209, 355 (×2), 367; ζ = 1/2: 78 (×2), 229, 355 (×2), 363."]}, "run_times": {"this_calculation": ["PBEsol single point, 46 runs: from 1 s (2 atoms, 6×6×6 k-mesh) to 43 s (16 atoms, 64 k-points) on 4 vCPUs (Intel Xeon), summing to 14 min.", "PBEsol relaxation (2 atoms, 6×6×6 k-mesh, 4 steps): 2 s on 4 vCPUs (Intel Xeon).", "PBEsol single point with band energies, 3 runs (2 atoms, 6×6×6 k-mesh): from 1 s (bands at 8 k-points) to 3 s (bands at 6 k-points) on 4 vCPUs (Intel Xeon), summing to 6 s.", "PBEsol DFPT permittivity and Born charges with their ground state (2 atoms, 7×7×7 k-mesh, 10×10×10 non-uniform k-mesh for the field's response in a reduced basis): 7 s on 4 vCPUs (Intel Xeon).", "phonopy, phonon spectrum and thermal properties from given force constants (2 atoms): 2 s on 4 vCPUs (AMD EPYC).", "phonopy, phonon dispersion from given force constants (2 atoms): 2 s on 4 vCPUs (AMD EPYC).", "Together these used 57 vCPU-minutes."]}}